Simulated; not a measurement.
{"formula": "C13H11NO5", "space_group": "P-1", "property": "orbital make-up of the electronic states", "method": {"name": "r²SCAN+rVV10, with Löwdin's projections of the states", "program": "our DFT code", "known_error": "In our tests on 61 crystals, our DFT code and VASP agreed within 0.05 eV on a centre and 1 point on a share nine times in ten, but another choice of orbitals often changes a share by 10 to 60% of itself, and typically moves a centre by 0.1 eV, or by 0.3 for an early metal's d and 0.7 for a metal's p."}, "notes": ["Our DFT code projects the states on free atoms' orbitals, made orthogonal by Löwdin's method, and our own script averages over energy, so counts and shares are approximate.", "A shell's centre is the mean energy of the middle 80% of its filled states, over all its element's atoms, and its marks are the means around their 10% and 90% points. Its count includes its share of the bonds, so a formally empty shell has one too.", "Energies are from the valence-band top, and states are counted down to −12 eV. A shell may have gaps between its marks, so its centre is a mean and needn't be a level. Weight in a distant band can pull a mark far out, and the centre too.", "The shares of the highest filled and the lowest empty state are means over any states that are degenerate with them. Those within 0.3 eV can differ, since a flatter band nearby can outweigh that state.", "The rest of the states lies in shells that aren't named, such as most elements' outer s, or in no orbital, as between the atoms.", "The remaining notes are on the crystal's structure and ground state.", "In a crystal of molecules, the gap in r²SCAN+rVV10 was typically 35 to 45% narrower than by G₀W₀ in our tests."], "caution": "Some of these results are doubtful; see the notes after them.", "structure": {"cell": {"a": 7.067, "b": 7.416, "c": 11.46, "alpha": 74.69, "beta": 78.04, "gamma": 89.45}, "sites": [["C", "2i", 0.0193, 0.2571, 0.1514], ["C", "2i", 0.0317, 0.2791, 0.7091], ["C", "2i", 0.0732, 0.7735, 0.0691], ["C", "2i", 0.1103, 0.7767, 0.1849], ["C", "2i", 0.1153, 0.2857, 0.9338], ["C", "2i", 0.1681, 0.8017, 0.8511], ["C", "2i", 0.1639, 0.2988, 0.0452], ["C", "2i", 0.2152, 0.8195, 0.9581], ["C", "2i", 0.2143, 0.3372, 0.7172], ["C", "2i", 0.281, 0.8305, 0.485], ["C", "2i", 0.2949, 0.0355, 0.465], ["C", "2i", 0.3393, 0.1565, 0.3531], ["C", "2i", 0.3564, 0.3624, 0.335], ["H", "2i", 0.0057, 0.2842, 0.6186], ["H", "2i", 0.0474, 0.271, 0.238], ["H", "2i", 0.2538, 0.8193, 0.19], ["H", "2i", 0.2754, 0.8314, 0.7651], ["H", "2i", 0.2625, 0.0847, 0.5477], ["H", "2i", 0.3296, 0.3856, 0.6367], ["H", "2i", 0.3606, 0.861, 0.9603], ["H", "2i", 0.3417, 0.6279, 0.4064], ["H", "2i", 0.3859, 0.3904, 0.8269], ["H", "2i", 0.3663, 0.3898, 0.1124], ["H", "2i", 0.3694, 0.1066, 0.2706], ["O", "2i", 0.2035, 0.7269, 0.5855], ["O", "2i", 0.3322, 0.4233, 0.4292], ["O", "2i", 0.3564, 0.7733, 0.3865], ["O", "2i", 0.3472, 0.3518, 0.037], ["O", "2i", 0.3991, 0.464, 0.2241], ["N", "2i", 0.2512, 0.3373, 0.826]], "relaxed_in": "r²SCAN+rVV10", "starting_structure": "a measured one from the Crystallography Open Database"}, "values": {"filled_shells": {"C 2p": {"electrons_per_atom": 2.6, "centre_eV": -5.33, "lower_mark_eV": -9.4, "upper_mark_eV": -1.6}, "H 1s": {"electrons_per_atom": 0.6, "centre_eV": -6.49, "lower_mark_eV": -10.1, "upper_mark_eV": -3.8}, "O 2p": {"electrons_per_atom": 4.7, "centre_eV": -3.93, "lower_mark_eV": -8.2, "upper_mark_eV": -1.2}, "N 2p": {"electrons_per_atom": 3.4, "centre_eV": -7.05, "lower_mark_eV": -11.3, "upper_mark_eV": -3.0}}, "shares_within_0.3_eV_of_the_valence_band_top_percent": {"C 2p": 71, "O 2p": 24, "N 2p": 3, "the rest": 1}, "shares_within_0.3_eV_of_the_conduction_band_bottom_percent": {"C 2p": 74, "O 2p": 11, "N 2p": 11, "the rest": 3}, "shares_of_the_highest_filled_state_percent": {"C 2p": 72, "O 2p": 26, "N 2p": 2, "the rest": 1}, "shares_of_the_lowest_empty_state_percent": {"C 2p": 71, "O 2p": 20, "N 2p": 4, "H 1s": 1, "the rest": 3}}, "ground_state": {"method": "r²SCAN+rVV10", "program": "our DFT code", "energy_above_hull_meV_per_atom": 205, "magnetic_order": "none"}, "notes_on_the_results": {"notes": ["What a shell has below the lowest energy that is counted, as in the 2s bands of N, O and F, is left out, so its count can be short. That limit may run through a band here, so the marks and centres of H 1s and N 2p may depend on it.", "The remaining notes are on the crystal's structure and ground state.", "Its volume ends 5% smaller than in the measured structure from which it began. The calculation leaves out thermal and zero-point expansion."]}, "run_times": {"this_property": ["Our DFT code, r²SCAN+rVV10 single point with density of states (60 atoms, 48 k-points, 320-point k-mesh for the density of states): 85 s on 16 vCPUs (AMD EPYC)."]}}